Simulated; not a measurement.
{"formula": "BaZnSnS4", "space_group": "Fdd2", "property": "electric field gradients and quadrupole couplings", "method": {"name": "r²SCAN+rVV10", "program": "dft", "known_error": "In our tests on 74 crystals, 83 quadrupole couplings of various elements lay typically 10% from the measured ones, and within 25% four times in five, though small ones can be far off."}, "notes": ["The gradients are for atoms at rest. Vzz is the tensor's principal value of largest size. A coupling is the size of eQVzz/h, for the isotope's tabulated quadrupole moment Q (Stone, IAEA, INDC(NDS)-0833, 2021). A site's number counts its element's sites in the structure's order.", "Spin–orbit coupling is left out, which can move the gradients at and beside Sn. In our tests it moved some heavy elements' by next to nothing, and Bi's in Bi₂Se₃ by over half.", "The remaining notes are on the crystal's structure and ground state.", "The gap in r²SCAN+rVV10 is typically 20 to 30% too narrow, by our tests."], "structure": {"cell": {"a": 21.391, "b": 21.868, "c": 12.689}, "sites": [["Ba", "8a", 0, 0, 0.0034], ["Ba", "8a", 0, 0, 0.5], ["Ba", "16b", 0.001, 0.2482, 0.0019], ["Zn", "16b", 0.0723, 0.1253, 0.2143], ["Zn", "16b", 0.1115, 0.1246, 0.7501], ["Sn", "16b", 0.0701, 0.375, 0.2917], ["Sn", "16b", 0.1132, 0.3757, 0.752], ["S", "16b", 0.0277, 0.3759, 0.6327], ["S", "16b", 0.0327, 0.124, 0.8718], ["S", "16b", 0.0457, 0.1261, 0.3886], ["S", "16b", 0.0482, 0.3742, 0.1083], ["S", "16b", 0.1248, 0.4573, 0.3776], ["S", "16b", 0.1263, 0.4569, 0.8791], ["S", "16b", 0.125, 0.0431, 0.1294], ["S", "16b", 0.1245, 0.0432, 0.6266]], "relaxed_in": "r²SCAN+rVV10", "starting_structure": "a measured one from the Crystallography Open Database"}, "values": {"sites": {"Ba1": {"Vzz_1e21_V_per_m2": 6.94, "asymmetry": 0.06, "isotope": "137Ba", "quadrupole_coupling_size_MHz": 39.6, "highest_NQR_line_MHz": 19.8}, "Ba2": {"Vzz_1e21_V_per_m2": 7.17, "asymmetry": 0.04, "isotope": "137Ba", "quadrupole_coupling_size_MHz": 40.9, "highest_NQR_line_MHz": 20.5}, "Ba3": {"Vzz_1e21_V_per_m2": 7.15, "asymmetry": 0.05, "isotope": "137Ba", "quadrupole_coupling_size_MHz": 40.8, "highest_NQR_line_MHz": 20.4}, "Zn1": {"Vzz_1e21_V_per_m2": -3.25, "asymmetry": 0.17, "Vzz_axis": "towards a neighbouring S", "isotope": "67Zn", "quadrupole_coupling_size_MHz": 9.6, "highest_NQR_line_MHz": 2.86}, "Zn2": {"Vzz_1e21_V_per_m2": -2.88, "asymmetry": 0.1, "Vzz_axis": "at 16° to its shortest bond (to S)", "isotope": "67Zn", "quadrupole_coupling_size_MHz": 8.51, "highest_NQR_line_MHz": 2.55}, "Sn1": {"Vzz_1e21_V_per_m2": -6.35, "asymmetry": 0.06}, "Sn2": {"Vzz_1e21_V_per_m2": -5.72, "asymmetry": 0.08}, "S1": {"Vzz_1e21_V_per_m2": 13.7, "asymmetry": 0.33, "isotope": "33S", "quadrupole_coupling_size_MHz": 23.1, "highest_NQR_line_MHz": 11.7}, "S2": {"Vzz_1e21_V_per_m2": 11.2, "asymmetry": 0.58, "isotope": "33S", "quadrupole_coupling_size_MHz": 18.8, "highest_NQR_line_MHz": 9.91}, "S3": {"Vzz_1e21_V_per_m2": 11.7, "asymmetry": 0.62, "isotope": "33S", "quadrupole_coupling_size_MHz": 19.7, "highest_NQR_line_MHz": 10.5}, "S4": {"Vzz_1e21_V_per_m2": 14.4, "asymmetry": 0.33, "isotope": "33S", "quadrupole_coupling_size_MHz": 24.1, "highest_NQR_line_MHz": 12.3}, "S5": {"Vzz_1e21_V_per_m2": 12.0, "asymmetry": 0.62, "isotope": "33S", "quadrupole_coupling_size_MHz": 20.2, "highest_NQR_line_MHz": 10.7}, "S6": {"Vzz_1e21_V_per_m2": 12.1, "asymmetry": 0.55, "isotope": "33S", "quadrupole_coupling_size_MHz": 20.3, "highest_NQR_line_MHz": 10.7}, "S7": {"Vzz_1e21_V_per_m2": 12.1, "asymmetry": 0.61, "isotope": "33S", "quadrupole_coupling_size_MHz": 20.4, "highest_NQR_line_MHz": 10.8}, "S8": {"Vzz_1e21_V_per_m2": 12.0, "asymmetry": 0.57, "isotope": "33S", "quadrupole_coupling_size_MHz": 20.2, "highest_NQR_line_MHz": 10.6}}}, "ground_state": {"method": "r²SCAN+rVV10", "program": "dft", "energy_above_hull_meV_per_atom": 10, "magnetic_order": "none"}, "run_times": {"this_property": ["r²SCAN+rVV10 single point with electric field gradients (56 atoms, 3×3×3 k-mesh): 73 s on 16 vCPUs (AMD EPYC)."]}}